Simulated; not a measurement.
{"formula": "Hg4SiSe6", "space_group": "Cc", "property": "Bader charges", "method": {"name": "r²SCAN+rVV10, with Bader's analysis of the density", "program": "our DFT code", "known_error": "In our tests on over 100 crystals, our DFT code's and VASP's mean charges of an element differed by 0.01 e in the median, and by about 0.3 e at most, in perchlorates, where our DFT code's match a calculation with all the electrons."}, "notes": ["Sites are numbered by element in the order of the structure's list, and are given only where an element's atoms differ by 0.05 e or more.", "A Bader charge is not an oxidation state: in a salt it's usually smaller, and in an alloy it also counts how the atoms share the space.", "Our own script averages the atoms' charges, and gives any maximum of the density on a bond between two like atoms of a non-metal or metalloid to those atoms.", "The values leave out spin–orbit coupling."], "caution": "The crystal's structure or ground state is in some doubt; see the notes after the results.", "structure": {"cell": {"a": 12.873, "b": 7.449, "c": 12.806, "beta": 109.63}, "sites": [["Hg", "4a", 0, 0.0388, 0], ["Hg", "4a", 0.1195, 0.2992, 0.3468], ["Hg", "4a", 0.3047, 0.3855, 0.6949], ["Hg", "4a", 0.3204, 0.0862, 0.0205], ["Si", "4a", 0.0555, 0.2378, 0.7596], ["Se", "4a", 0.0968, 0.4813, 0.6731], ["Se", "4a", 0.1286, 0.279, 0.946], ["Se", "4a", 0.132, 0.0056, 0.2105], ["Se", "4a", 0.3142, 0.2634, 0.5043], ["Se", "4a", 0.3704, 0.2527, 0.2171], ["Se", "4a", 0.4296, 0.2476, 0.886]], "relaxed_in": "r²SCAN+rVV10", "starting_structure": "a measured one from the Crystallography Open Database"}, "values": {"mean_charges_e": {"Hg": 0.45, "Si": 2.28, "Se": -0.68}, "charges_of_unlike_sites_e": {"Se1": -0.79, "Se2": -0.81, "Se3": -0.87, "Se4": -0.38, "Se5": -0.85, "Se6": -0.38}, "mean_basin_volumes_Å3": {"Hg": 25.0, "Si": 7.8, "Se": 30.2}}, "ground_state": {"method": "r²SCAN+rVV10", "program": "our DFT code", "energy_above_hull_meV_per_atom": 6, "magnetic_order": "none"}, "notes_on_the_results": {"notes": ["The remaining notes are on the crystal's structure and ground state.", "The ground state's band edges weren't searched for again with spin–orbit coupling, so its gap with that may be too wide.", "In r²SCAN+rVV10, a gap as narrow as this crystal's is often half the real one, or less."]}, "run_times": {"this_property": ["Our DFT code, r²SCAN+rVV10 single point with Bader charges (22 atoms, 64 k-points): 53 s on 16 vCPUs (AMD EPYC)."]}}